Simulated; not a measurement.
{"formula": "C14H14ClNO2S", "space_group": "P-1", "property": "band gap", "method": {"name": "HSE06, without phonons or spin–orbit coupling, but for the values that name the coupling", "program": "dft", "known_error": "In our tests on crystals of molecules or rare-gas atoms, HSE06's gap was 2 to 4.6 eV narrower than our G₀W₀'s and 3.8 narrower than one measured band gap, though 0.3 above one edge of absorption."}, "notes": ["Coordinates of k are in the reciprocal axes of the conventional cell."], "structure": {"cell": {"a": 7.976, "b": 8.023, "c": 10.614, "alpha": 94.77, "beta": 95.67, "gamma": 107.34}, "sites": [["C", "2i", 0.0555, 0.2874, 0.0469], ["C", "2i", 0.0701, 0.4552, 0.2453], ["C", "2i", 0.1114, 0.5688, 0.7784], ["C", "2i", 0.1249, 0.7377, 0.9774], ["C", "2i", 0.1561, 0.3851, 0.1576], ["C", "2i", 0.2132, 0.6657, 0.8915], ["C", "2i", 0.2266, 0.9822, 0.6531], ["C", "2i", 0.2583, 0.0885, 0.3481], ["C", "2i", 0.2738, 0.9251, 0.3074], ["C", "2i", 0.4054, 0.9576, 0.651], ["C", "2i", 0.4072, 0.6954, 0.9275], ["C", "2i", 0.4245, 0.7944, 0.6097], ["C", "2i", 0.4093, 0.2283, 0.3914], ["C", "2i", 0.4402, 0.9026, 0.309], ["H", "2i", 0.1455, 0.5279, 0.3338], ["H", "2i", 0.1418, 0.9329, 0.5621], ["H", "2i", 0.1292, 0.1063, 0.3492], ["H", "2i", 0.1574, 0.9126, 0.7265], ["H", "2i", 0.164, 0.6764, 0.5241], ["H", "2i", 0.1553, 0.8151, 0.2767], ["H", "2i", 0.1991, 0.8153, 0.0647], ["H", "2i", 0.2397, 0.1211, 0.6727], ["H", "2i", 0.2969, 0.4044, 0.1764], ["H", "2i", 0.4004, 0.3556, 0.4268], ["H", "2i", 0.4335, 0.5704, 0.9352], ["H", "2i", 0.4521, 0.777, 0.0191], ["H", "2i", 0.4528, 0.7744, 0.2795], ["H", "2i", 0.4868, 0.76, 0.8572], ["O", "2i", 0.0675, 0.3522, 0.5723], ["O", "2i", 0.3621, 0.446, 0.7045], ["N", "2i", 0.2721, 0.6472, 0.5643], ["S", "2i", 0.2075, 0.4865, 0.6533], ["Cl", "2i", 0.1548, 0.1934, 0.9352]], "relaxed_in": "r²SCAN+rVV10", "starting_structure": "a measured one from the Crystallography Open Database"}, "values": {"band_gap_eV": 4.26, "gap_type": "indirect", "valence_top_at": "zone-boundary point k = (0.5, 0, 0)", "conduction_bottom_at": "zone-boundary point k = (−0.5, 0.5, 0.5)", "least_direct_gap_eV": 4.3, "least_direct_gap_at": "zone-boundary point k = (−0.5, 0.5, 0.5)", "band_gap_with_spin_orbit_eV": 4.26}, "ground_state": {"method": "r²SCAN+rVV10", "program": "dft", "energy_above_hull_meV_per_atom": 224, "band_gap_eV": 3.49, "magnetic_order": "none"}, "notes_on_the_results": {"notes": ["Spin–orbit coupling doesn't change the gap in r²SCAN on this structure, and so is taken not to change HSE06's.", "The remaining notes are on the crystal's structure and ground state.", "Its volume ends 7% smaller than in the measured structure from which it began. The calculation leaves out thermal and zero-point expansion."]}, "run_times": {"this_property": ["HSE06 single point with band energies (66 atoms, 8 k-points, bands at 4 k-points): 26 s on 16 vCPUs (AMD EPYC).", "r²SCAN single point, 2 runs (66 atoms): 12 s (18 k-points) and 65 s (64 k-points) on 16 vCPUs (Intel Xeon).", "r²SCAN single point with band energies, 3 runs (66 atoms, 18 k-points): from 15 s (bands at 45 k-points) to 33 s (bands at 87 k-points) on 16 vCPUs (AMD EPYC), summing to 64 s.", "r²SCAN+SOC single point with band energies (66 atoms, 18 k-points, with a search for the band edges over many further k-points): 27 s on 16 vCPUs (AMD EPYC).", "Together these used 52 vCPU-minutes.", "Of these, the runs added for a study of the band edges with spin–orbit coupling (methods run: r²SCAN, r²SCAN+SOC) used 45 vCPU-minutes.", "A calculation may also rest on runs that weren't added for it."]}}